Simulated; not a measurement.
{"formula": "SiC", "space_group": "F-43m", "property": "point defect", "of": {"defect": "Ta on Si's site"}, "method": {"name": "r²SCAN supercell at one k-point, searched from several starting structures in PBEsol, corrected for its size, and set against HSE06's band edges, with the energies of the states that are stable or nearly so from a larger supercell of 144 atoms", "program": "VASP 6.6.1, with our DFT code for the band edges and the permittivity, and pydefect 0.10.1 for the correction", "known_error": "Twenty donors' levels were 0.15 eV from measured ones on average, but the seven deeper than 0.1 eV were 0.4 off and the worst 1.4; formation energies were 0.5 eV off for Schottky and Frenkel pairs, nearly all in halides, and a like calculation of neutral oxygen vacancies was 0.8 eV off; those tests had no larger supercell."}, "notes": ["Charges from +1 to −1 were calculated, in a supercell of 72 atoms whose images lie 9.7 Å apart. There, at one mean-value k-point, away from Γ, VASP relaxed ten defect structures with PBEsol, and then, with r²SCAN, the best at each charge that the defect held. A relaxation stops, often at its first step in the second functional, once it is predicted to gain under 4 meV more in the first or 8 meV in the second, and that gain is counted. One that runs out of steps may have up to 50 meV left. The size correction (after Kumagai and Oba) uses a static permittivity of 9.8.", "Only the nearest neighbours are listed, so longer bonds may be left out.", "Spin–orbit coupling is left out, though it is strong in the 5d shell of Ta, so any level or spin that involves that shell is less sure.", "The remaining notes are on the crystal's structure and ground state.", "The gap in r²SCAN is typically 20 to 30% too narrow, by our tests."], "caution": "Some of these results are doubtful; see the notes after them.", "structure": {"cell": {"a": 4.356}, "sites": [["Si", "4a", 0, 0, 0], ["C", "4c", 0.25, 0.25, 0.25]], "relaxed_in": "r²SCAN", "starting_structure": "a measured one from the Crystallography Open Database"}, "values": {"host_band_gap_eV": 2.23, "stable_charges": [1, 0], "further_charges_may_be_stable": true, "transition_levels": [{"charges": "+1/0", "above_valence_band_eV": 2.19, "below_conduction_band_eV": 0.04, "kind": "shallow donor"}], "formation_energy_with_fermi_level_at_valence_band_top_eV": {"+1": 1.59, "0": 3.78}, "formation_energy_with_fermi_level_in_mid_gap_eV": 2.71, "growth_for_these_energies": {"favours_the_defect": "most", "chemical_potentials_from_elements_at_0_K_eV": {"Ta": -0.98, "Si": -0.2}, "in_equilibrium_with": ["solid TaC from the Materials Project"]}}, "ground_state": {"method": "r²SCAN", "program": "our DFT code", "energy_above_hull_meV_per_atom": 0, "magnetic_order": "none"}, "notes_on_the_results": {"notes": ["Aligned by the mean electrostatic potential, HSE06's valence-band top lies 0.50 eV below r²SCAN's, and its conduction-band bottom 0.01 eV above r²SCAN's, whose gap is 1.72 eV with the supercell's settings. Unless it is said below, a deep level stays put while those edges move, so its depth changes by that edge's shift.", "With r²SCAN, VASP also relaxed the states that are stable or nearly so in a larger supercell, of 144 atoms whose images lie 12.7 Å apart, and corrected them likewise. That changed their energies by −0.01 eV at +1. The results include those changes, while the structures and any other state's energy are the first cell's. Counting from the valence-band top, the first cell alone gave (+1/0) shallow, about 0.042 eV from the conduction-band bottom by a hydrogen-like model.", "The level (+1/0) is shallow: no deeper state of its electron was found by a search that began in PBEsol, and a hydrogen-like model with a calculated band mass of 0.29 free-electron masses binds it by roughly 0.042 eV.", "At a charge of +1, it has 4 C at 2.02 Å, where Si had 4 C at 1.89 Å.", "Where Ta has a partly filled d or f shell, its levels are less sure, since r²SCAN misplaces such a shell. At a charge of −1 the extra electrons spread widely from each of the search's usual starting structures that settled in PBEsol, whose conduction band lies too low. So three distorted starting structures were relaxed again at a k-point where that band lies 0.87 eV higher. None gave a settled structure with those electrons localised in the gap. A DX centre isn't ruled out.", "With the Fermi level at the valence-band top, the formation energy is 7.04 eV at a charge of −1. By these runs that charge is never stable, and in a larger cell the defect may not keep it.", "The functionals r²SCAN, HSE06 and DD-RSH-CAM agree that this defect can turn positive (a donor level), and that it is stable at a charge of +1 and 0. A level counts here however deep it is, and needn't dope the crystal. Further charges may be stable in each. The one level that can be compared is (+1/0): r²SCAN, HSE06 and DD-RSH-CAM make it shallow by the same hydrogen-like model, and differ by under 1% of the gap. These results aren't independent: each hybrid starts from r²SCAN's structures and spins and tries no other charge, and r²SCAN takes HSE06's band edges.", "Across a series of dopants on Si's site in this crystal, r²SCAN, HSE06 and DD-RSH-CAM mostly agree on the trend of the levels that all three give as values. Among 16 dopants, 63 pairs of those levels have the same charges and lie at least 5% of the gap apart in some functional, and all three put 58 of these pairs in the same order. That leaves out any level that one of them doesn't settle, on which they may agree less. On whether a dopant can turn positive, negative, both or neither anywhere in the gap, they agree for 14 of the 20 whose stable charges all three give."]}, "run_times": {"this_property": ["Our DFT code, r²SCAN single point (2 atoms, 432 k-points): 3 s on 4 vCPUs (AMD EPYC).", "Our DFT code, HSE06 single point with band energies (2 atoms, 432 k-points, bands at 1 k-point): 4 s on 16 vCPUs (AMD EPYC).", "Our DFT code, r²SCAN single point with band energies (2 atoms, 10×10×10 k-mesh, bands at 4 k-points): 3 s on 4 vCPUs (AMD EPYC).", "Our DFT code, r²SCAN DFPT Γ-point phonons, permittivity and Born charges with their ground state (2 atoms, 432 k-points, further k-points of its own for the field's response): 5 s on 4 vCPUs (AMD EPYC).", "pydefect, finite-size charge corrections, 13 runs: 2 to 3 s each on 4 vCPUs (AMD EPYC), summing to 30 s.", "Its runs, timed or not, include those on the perfect crystal, and any on an element, but not those behind its hull of competing phases."]}}